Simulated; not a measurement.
{"material": "P4/mmm CuAu(110) on P6₃mc ZnO(10-10)", "family": "metals on semiconductors and insulators", "design": {"substrate": "ZnO", "film": "CuAu", "fit": 1}, "method": "One abrupt interface between two stoichiometric slabs in vacuum, at 0 K, with the film strained to the substrate. Indices are on the axes of each space group's standard setting. Each crystal was relaxed beforehand in r²SCAN+rVV10 in VASP. The learned potential PET-MAD ranked its faces and endings, and with D3 chose the arrangement, and but for magnetic metals and some other magnets set the film's thinning and inner displacements and each slab's far face, which DFT holds as they are. r²SCAN+rVV10 in our DFT code (PAW, 480 eV, dipole correction) relaxed up to 6 Å on each side of the interface, and the same atoms of each slab alone, for up to three pairs of endings. The values are those of the pair with the highest work of separation less the cost of its two cuts, which is the potential's less what the bare slabs gain in DFT. Band edges are those of the unstrained bulk crystals in HSE06, plus any spin–orbit shift from r²SCAN in VASP, lined up by the atoms' potentials in each slab's middle, and followed to the interface along any field there.", "check_against_measurements": {"summary": "The barriers were compared with published measurements on 249 pairs, whatever face was measured and with a pair's two barriers related by its measured gap, and were 0.45 eV off for electrons and 0.53 for holes (root mean square), with the largest misses on wide gaps. Their differences between two substrates under one metal beat predicting none, though for electrons only narrowly without the gaps of over 5 eV, but those between two metals on one substrate didn't: they were 0.44 eV off against 0.38, though 70% of those measured at 0.2 eV or more had the right sign. The works were compared with those of 62 pairs, mostly from liquid drops on ceramics or glass and then raised by 28% (the median by which the solid metals' calculated surface energies exceed their liquids' measured surface tensions), and were 0.76 J/m² too high on average, most of all on nitrides, SiC and diamond, and their differences were worse than predicting none (1.04 against 0.54 J/m²). The dipole is unchecked. Where two metals' barriers were calculated to differ by 0.65 eV or more, the measured difference was typically a third of that, so a ranking of metals is the calculation's, and may not hold in real contacts. The 25 electron barriers that were calculated at 0.6 eV or less, with 1.5 eV or more for holes, were 0.5 eV too low on average. About a fifth of the library was added after this comparison: most of its magnets, ordered alloys and semimetals, every crystal of over 24 atoms, and those with Pr, Nd or a noble gas. Eleven electron barriers with those metals, seven of them Cr's, were then 0.77 eV off, or 0.43 without Cr on BN, which was 2.2 eV too low. Three more were stopped unfinished.", "properties": {"electron barrier": {"bar": "missed, with an error in a change of substrate of 0.63 eV, against a bar of 0.40 and 1.31 for predicting no change", "least_change_taken_as_resolved": "0.65 eV"}, "hole barrier": {"bar": "missed, with an error in a change of substrate of 0.80 eV, against a bar of 0.40 and 1.71 for predicting no change", "least_change_taken_as_resolved": "0.8 eV"}}, "failed": {"a barrier's change between two metals on one substrate": "an error of 0.44 eV, against a bar of 0.40 and 0.38 for predicting no change", "work of separation": "an error in a change of 1.04 J/m², against a bar of 0.45 and 0.54 for predicting no change"}}, "warnings": ["Nothing tests how far the two crystals would react in time, or whether this interface could be grown. Other faces, endings or oxygen contents can give very different values."], "caution": "Some of these results are doubtful; see the notes after them.", "substrate": {"formula": "ZnO", "space_group": "P6_3mc", "face": "(10-10)", "cells_in_the_ending": 1, "outer_planes_before_relaxing": "ZnO, ZnO at 0.9 Å, ZnO at 2.8 Å", "on_the_relaxed_bare_face": "each element's outermost atom lies at a depth of 0.0 Å for O and 0.3 Å for Zn", "hse06_gap_eV": 2.52, "r2scan_rvv10_gap_without_spin_orbit_coupling_eV": 1.19, "spin_orbit_coupling_included": true, "bare_ionisation_energy_eV": 7.07, "bare_electron_affinity_eV": 4.55}, "film": {"formula": "CuAu", "space_group": "P4/mmm", "face": "(110)", "cells_in_the_ending": 1, "outer_planes_before_relaxing": "CuAu, CuAu at 2.0 Å", "on_the_relaxed_bare_face": "each element's outermost atom lies at a depth of 0.0 Å for Au and 0.1 Å for Cu", "note": "The lattice lengths are the unstrained crystal's, and the bare levels the strained film's.", "bare_work_function_eV": 5.04}, "fit": "5 cells of CuAu(110) on 4 of ZnO(10-10), with [1-11] along [0001], in 67.3 Å² and 188 atoms; the film is strained by −0.9% and −3.4% in the plane and +2.9% along its normal", "values": {"electron_barrier_eV": 0.42, "hole_barrier_eV": 2.1, "work_of_separation_J_per_m2": 1.47, "shortest_distance_across_A": 2.01, "interface_dipole_eV": 0.07}, "standard_errors": {"electron_barrier_eV": 0.2, "hole_barrier_eV": 0.2, "interface_dipole_eV": 0.2}, "definitions": {"electron_barrier_eV": "The substrate's conduction edge less the Fermi level.", "hole_barrier_eV": "The Fermi level less the substrate's valence edge.", "work_of_separation_J_per_m2": "The energy to part the interface into two relaxed slabs, with the film still strained.", "shortest_distance_across_A": "The shortest distance between an atom of the substrate and one of the film.", "interface_dipole_eV": "How far joining raises the film's levels against the substrate's, from where a common vacuum level puts them.", "standard_errors": "Rough allowances for tied endings, a field in a slab, charge in r²SCAN's bands or a semimetal's gap on the k-mesh. They aren't statistical, and leave out the method's own error."}, "search": ["the learned potential PET-MAD, with D3's dispersion, relaxed 32 placings, and has a work of separation of 1.49 J/m² for this one", "ZnO ends, before relaxing and in one cell of its face, in ZnO, ZnO at 0.9 Å, ZnO at 2.8 Å", "CuAu ends, before relaxing and in one cell of its face, in CuAu, CuAu at 2.0 Å", "CuAu's (110) is (100) on the fcc-like axes that are often used for it"], "other_endings": [], "bonding": "shortest distance across 2.01 Å (Cu–O, the film's atom first); contacts within 1.17 times their covalent radii and 0.7 Å of both atoms' shortest: Cu–O 4.5 per nm² at 2.01–2.09 Å, Cu–Zn 4.5 per nm² at 2.51–2.73 Å, Au–Zn 5.9 per nm² at 2.53–2.81 Å", "structure": {"cell_A": [[0.0, 5.202, 0.0], [-12.928, 0.0, 0.0], [0.0, 0.0, 48.0]], "symbols": "Zn O Zn O Zn O Zn O Zn O Zn O Zn O Zn O Zn O Zn O Zn O Zn O Zn O Zn O Zn O Zn O Zn O Zn O Zn O Zn O Zn O Zn O Zn O Zn O Zn O Zn O Zn O Zn O Zn O Zn O Zn O Zn O Zn O Zn O Zn O Zn O Zn O Zn O Zn O Zn O Zn O Zn O Zn O Zn O Zn O Zn O Zn O Zn O Zn O Zn O Zn O Zn O Zn O Zn O Zn O Zn O Zn O Zn O Zn O Zn O Zn O Zn O Zn O Zn O Cu Au Cu Au Cu Au Cu Au Cu Au Cu Au Cu Au Cu Au Cu Au Cu Au Cu Au Cu Au Cu Au Cu Au Cu Au Cu Au Cu Au Cu Au Cu Au Cu Au Cu Au Cu Au Cu Au Cu Au Cu Au Cu Au Cu Au Cu Au Cu Au Cu Au", "substrate_atoms": 128, "positions_from_the_learned_potential_A": [[-8.09, 5.03, 7.74], [-8.08, 3.22, 7.42], [-6.47, 2.61, 8.22], [-6.47, 0.64, 8.35], [-6.47, 5.19, 10.25], [-6.47, 3.23, 10.17], [-8.08, 2.62, 11.09], [-8.08, 0.64, 11.12], [-8.08, 0.0, 12.98], [-8.08, 3.23, 12.98], [-6.46, 2.6, 13.91], [-6.46, 0.63, 13.91], [-6.46, 0.0, 15.78], [-6.46, 3.23, 15.78], [-8.08, 2.6, 16.71], [-8.08, 0.63, 16.71], [-8.08, 0.0, 18.58], [-8.08, 3.23, 18.58], [-6.46, 2.6, 19.51], [-6.46, 0.63, 19.51], [-6.46, 0.0, 21.38], [-6.46, 3.23, 21.38], [-8.08, 2.6, 22.31], [-8.08, 0.63, 22.31], [-8.05, 0.02, 24.18], [-8.06, 3.24, 24.17], [-9.68, 2.6, 25.06], [-9.69, 0.63, 25.06], [-6.48, 0.08, 27.09], [-6.48, 3.3, 26.99], [-8.08, 2.64, 27.9], [-8.18, 0.67, 27.91], [-4.86, 5.03, 7.74], [-4.85, 3.22, 7.42], [-3.23, 2.61, 8.22], [-3.24, 0.64, 8.35], [-3.23, 5.19, 10.25], [-3.23, 3.23, 10.17], [-4.85, 2.62, 11.09], [-4.85, 0.64, 11.12], [-4.85, 0.0, 12.98], [-4.85, 3.23, 12.98], [-3.23, 2.6, 13.91], [-3.23, 0.63, 13.91], [-3.23, 0.0, 15.78], [-3.23, 3.23, 15.78], [-4.85, 2.6, 16.71], [-4.85, 0.63, 16.71], [-4.85, 0.0, 18.58], [-4.85, 3.23, 18.58], [-3.23, 2.6, 19.51], [-3.23, 0.63, 19.51], [-3.23, 0.0, 21.38], [-3.23, 3.23, 21.38], [-4.85, 2.6, 22.31], [-4.85, 0.63, 22.31], [-4.88, 0.02, 24.18], [-4.87, 3.24, 24.17], [-6.47, 2.62, 25.12], [-6.47, 0.64, 25.18], [-3.24, 5.19, 26.96], [-3.22, 3.22, 26.91], [-4.85, 2.69, 27.86], [-4.79, 0.73, 27.89], [-1.62, 5.03, 7.74], [-1.62, 3.22, 7.42], [-0.0, 2.61, 8.22], [-0.01, 0.64, 8.35], [-0.0, 5.19, 10.25], [-0.0, 3.23, 10.17], [-1.62, 2.62, 11.09], [-1.62, 0.64, 11.12], [-1.62, 0.0, 12.98], [-1.62, 3.23, 12.98], [-0.0, 2.6, 13.91], [-0.0, 0.63, 13.91], [-0.0, 0.0, 15.78], [-0.0, 3.23, 15.78], [-1.62, 2.6, 16.71], [-1.62, 0.63, 16.71], [-1.62, 0.0, 18.58], [-1.62, 3.23, 18.58], [-0.0, 2.6, 19.51], [-0.0, 0.63, 19.51], [-0.0, 0.0, 21.38], [-0.0, 3.23, 21.38], [-1.62, 2.6, 22.31], [-1.62, 0.63, 22.31], [-1.62, 5.19, 24.16], [-1.6, 3.21, 24.18], [-3.24, 2.58, 25.03], [-3.24, 0.62, 25.09], [-12.91, 5.16, 26.94], [-12.88, 3.19, 26.95], [-1.6, 2.49, 27.68], [-1.59, 0.52, 27.89], [-11.32, 5.03, 7.74], [-11.32, 3.22, 7.42], [-9.7, 2.61, 8.22], [-9.7, 0.64, 8.35], [-9.7, 5.19, 10.25], [-9.7, 3.23, 10.17], [-11.31, 2.62, 11.09], [-11.31, 0.64, 11.12], [-11.31, 0.0, 12.98], [-11.31, 3.23, 12.98], [-9.7, 2.6, 13.91], [-9.7, 0.63, 13.91], [-9.7, 0.0, 15.78], [-9.7, 3.23, 15.78], [-11.31, 2.6, 16.71], [-11.31, 0.63, 16.71], [-11.31, 0.0, 18.58], [-11.31, 3.23, 18.58], [-9.7, 2.6, 19.51], [-9.7, 0.63, 19.51], [-9.7, 0.0, 21.38], [-9.7, 3.23, 21.38], [-11.31, 2.6, 22.31], [-11.31, 0.63, 22.31], [-11.31, 5.2, 24.16], [-11.3, 3.23, 24.17], [-12.9, 2.57, 25.06], [-0.01, 0.6, 25.09], [-9.72, 0.01, 26.91], [-9.68, 3.25, 26.91], [-11.24, 2.61, 27.91], [-11.32, 0.66, 27.81], [-10.65, 4.06, 40.49], [-0.31, 3.54, 40.58], [-11.95, 2.5, 38.49], [-11.95, 5.1, 38.43], [-10.65, 4.06, 36.35], [-0.31, 3.54, 36.36], [-11.93, 2.55, 34.16], [-11.97, 5.15, 34.26], [-10.72, 3.94, 32.2], [-0.39, 3.83, 32.12], [-12.02, 2.43, 30.28], [-11.73, 4.99, 29.97], [-0.31, 0.94, 40.49], [-2.9, 0.42, 40.58], [-1.61, 4.58, 38.49], [-1.6, 1.98, 38.43], [-0.31, 0.94, 36.35], [-2.9, 0.42, 36.36], [-1.64, 4.59, 34.28], [-1.54, 1.98, 34.27], [-0.26, 1.16, 32.1], [-2.86, 0.45, 32.09], [-1.56, 5.0, 29.78], [-1.72, 2.38, 30.19], [-5.48, 5.1, 40.49], [-8.07, 4.58, 40.58], [-6.78, 3.54, 38.49], [-6.77, 0.94, 38.43], [-5.48, 5.1, 36.35], [-8.07, 4.58, 36.36], [-6.79, 3.53, 34.22], [-6.77, 0.92, 34.26], [-5.45, 4.99, 32.17], [-8.13, 4.62, 32.15], [-6.79, 3.49, 30.14], [-6.63, 0.89, 30.17], [-2.9, 3.02, 40.49], [-5.48, 2.5, 40.58], [-4.19, 1.46, 38.49], [-4.19, 4.06, 38.43], [-2.9, 3.02, 36.35], [-5.48, 2.5, 36.36], [-4.14, 1.46, 34.28], [-4.22, 4.08, 34.3], [-2.91, 3.07, 32.35], [-5.42, 2.4, 32.2], [-4.09, 1.2, 29.84], [-4.14, 3.85, 30.1], [-8.07, 1.98, 40.49], [-10.65, 1.46, 40.58], [-9.36, 0.42, 38.49], [-9.36, 3.02, 38.43], [-8.07, 1.98, 36.35], [-10.65, 1.46, 36.36], [-9.36, 0.39, 34.3], [-9.35, 2.99, 34.24], [-8.01, 2.03, 32.11], [-10.52, 1.31, 32.12], [-9.12, 0.45, 29.79], [-9.45, 3.06, 30.06]], "relaxed_positions_A": [[-8.09, 5.03, 7.74], [-8.08, 3.22, 7.42], [-6.47, 2.61, 8.22], [-6.47, 0.64, 8.35], [-6.47, 5.19, 10.25], [-6.47, 3.23, 10.17], [-8.08, 2.62, 11.09], [-8.08, 0.64, 11.12], [-8.08, 0.0, 12.98], [-8.08, 3.23, 12.98], [-6.46, 2.6, 13.91], [-6.46, 0.63, 13.91], [-6.46, 0.0, 15.78], [-6.46, 3.23, 15.78], [-8.08, 2.6, 16.71], [-8.08, 0.63, 16.71], [-8.08, 0.0, 18.58], [-8.08, 3.23, 18.58], [-6.46, 2.6, 19.51], [-6.46, 0.63, 19.51], [-6.46, 0.0, 21.38], [-6.46, 3.23, 21.38], [-8.08, 2.6, 22.31], [-8.08, 0.63, 22.31], [-8.05, 0.01, 24.18], [-8.06, 3.24, 24.17], [-9.68, 2.6, 25.07], [-9.69, 0.63, 25.06], [-6.47, 0.09, 27.09], [-6.48, 3.31, 27.0], [-8.08, 2.67, 27.94], [-8.16, 0.69, 27.9], [-4.86, 5.03, 7.74], [-4.85, 3.22, 7.42], [-3.23, 2.61, 8.22], [-3.24, 0.64, 8.35], [-3.23, 5.19, 10.25], [-3.23, 3.23, 10.17], [-4.85, 2.62, 11.09], [-4.85, 0.64, 11.12], [-4.85, 0.0, 12.98], [-4.85, 3.23, 12.98], [-3.23, 2.6, 13.91], [-3.23, 0.63, 13.91], [-3.23, 0.0, 15.78], [-3.23, 3.23, 15.78], [-4.85, 2.6, 16.71], [-4.85, 0.63, 16.71], [-4.85, 0.0, 18.58], [-4.85, 3.23, 18.58], [-3.23, 2.6, 19.51], [-3.23, 0.63, 19.51], [-3.23, 0.0, 21.38], [-3.23, 3.23, 21.38], [-4.85, 2.6, 22.31], [-4.85, 0.63, 22.31], [-4.88, 0.02, 24.18], [-4.87, 3.24, 24.17], [-6.47, 2.62, 25.13], [-6.46, 0.65, 25.17], [-3.24, 5.2, 26.95], [-3.2, 3.23, 26.9], [-4.84, 2.72, 27.87], [-4.78, 0.76, 27.86], [-1.62, 5.03, 7.74], [-1.62, 3.22, 7.42], [-0.0, 2.61, 8.22], [-0.01, 0.64, 8.35], [-0.0, 5.19, 10.25], [-0.0, 3.23, 10.17], [-1.62, 2.62, 11.09], [-1.62, 0.64, 11.12], [-1.62, 0.0, 12.98], [-1.62, 3.23, 12.98], [0.0, 2.6, 13.91], [0.0, 0.63, 13.91], [0.0, 0.0, 15.78], [0.0, 3.23, 15.78], [-1.62, 2.6, 16.71], [-1.62, 0.63, 16.71], [-1.62, 0.0, 18.58], [-1.62, 3.23, 18.58], [0.0, 2.6, 19.51], [0.0, 0.63, 19.51], [0.0, 0.0, 21.38], [0.0, 3.23, 21.38], [-1.62, 2.6, 22.31], [-1.62, 0.63, 22.31], [-1.61, 5.19, 24.16], [-1.59, 3.21, 24.18], [-3.24, 2.58, 25.04], [-3.23, 0.62, 25.08], [-12.89, 5.16, 26.96], [-12.86, 3.19, 26.97], [-1.58, 2.5, 27.72], [-1.59, 0.53, 27.86], [-11.32, 5.03, 7.74], [-11.32, 3.22, 7.42], [-9.7, 2.61, 8.22], [-9.7, 0.64, 8.35], [-9.7, 5.19, 10.25], [-9.7, 3.23, 10.17], [-11.31, 2.62, 11.09], [-11.31, 0.64, 11.12], [-11.31, 0.0, 12.98], [-11.31, 3.23, 12.98], [-9.7, 2.6, 13.91], [-9.7, 0.63, 13.91], [-9.7, 0.0, 15.78], [-9.7, 3.23, 15.78], [-11.31, 2.6, 16.71], [-11.31, 0.63, 16.71], [-11.31, 0.0, 18.58], [-11.31, 3.23, 18.58], [-9.7, 2.6, 19.51], [-9.7, 0.63, 19.51], [-9.7, 0.0, 21.38], [-9.7, 3.23, 21.38], [-11.31, 2.6, 22.31], [-11.31, 0.63, 22.31], [-11.31, 5.2, 24.16], [-11.3, 3.23, 24.16], [-12.9, 2.57, 25.09], [0.0, 0.61, 25.09], [-9.71, 0.02, 26.92], [-9.67, 3.26, 26.91], [-11.22, 2.63, 27.94], [-11.31, 0.68, 27.83], [-10.67, 4.05, 40.49], [-0.33, 3.53, 40.58], [-11.97, 2.49, 38.49], [-11.97, 5.09, 38.43], [-10.67, 4.05, 36.35], [-0.33, 3.53, 36.36], [-11.94, 2.56, 34.14], [-12.0, 5.16, 34.26], [-10.76, 3.94, 32.22], [-0.42, 3.86, 32.12], [-12.04, 2.46, 30.31], [-11.72, 5.02, 29.99], [-0.33, 0.93, 40.49], [-2.92, 0.41, 40.58], [-1.63, 4.57, 38.49], [-1.62, 1.97, 38.43], [-0.33, 0.93, 36.35], [-2.92, 0.41, 36.36], [-1.68, 4.57, 34.29], [-1.53, 1.96, 34.27], [-0.25, 1.19, 32.09], [-2.88, 0.46, 32.09], [-1.59, 5.01, 29.74], [-1.75, 2.38, 30.24], [-5.5, 5.09, 40.49], [-8.09, 4.57, 40.58], [-6.8, 3.53, 38.49], [-6.79, 0.93, 38.43], [-5.5, 5.09, 36.35], [-8.09, 4.58, 36.36], [-6.81, 3.51, 34.19], [-6.78, 0.91, 34.26], [-5.49, 4.94, 32.19], [-8.19, 4.66, 32.15], [-6.81, 3.46, 30.21], [-6.6, 0.86, 30.18], [-2.92, 3.01, 40.49], [-5.5, 2.49, 40.58], [-4.21, 1.45, 38.49], [-4.21, 4.05, 38.43], [-2.92, 3.01, 36.35], [-5.5, 2.49, 36.36], [-4.13, 1.47, 34.3], [-4.27, 4.09, 34.32], [-2.92, 3.08, 32.4], [-5.39, 2.33, 32.21], [-4.07, 1.16, 29.78], [-4.16, 3.82, 30.14], [-8.09, 1.97, 40.49], [-10.67, 1.45, 40.58], [-9.38, 0.41, 38.49], [-9.38, 3.01, 38.43], [-8.09, 1.97, 36.35], [-10.67, 1.45, 36.36], [-9.39, 0.38, 34.32], [-9.36, 2.98, 34.25], [-8.0, 2.05, 32.12], [-10.51, 1.31, 32.12], [-9.09, 0.45, 29.76], [-9.47, 3.06, 30.1]], "largest_force_eV_per_A": 0.02}, "notes_on_the_results": {"known_limit": "Against measurements of liquid metals on crystals with a gap, this method's works of separation did worse than predicting no change. They are those of ideal, clean faces, and can be many times the measured ones, above all on diamond, SiC and nitrides. ", "warnings": ["The Fermi level has reached r²SCAN's own conduction band, whose carriers hold it back, so the barriers are less sure. The edges are read just behind the relaxed atoms.", "The calculated cell of CuAu differs in shape from its measured one by over 5%, so the fit and the strains may not be the real crystal's."]}, "run_times": ["structure search with the learned potential PET-MAD and D3 (188 atoms): 411 s on 16 vCPUs (AMD EPYC).", "r²SCAN+rVV10 potentials and edges of a bulk crystal in our DFT code (4 atoms): 4 s on 16 vCPUs (AMD EPYC).", "HSE06 band edges of a bulk crystal in our DFT code (4 atoms): 13 s on 16 vCPUs (Intel Xeon).", "r²SCAN+rVV10 relaxation of a slab in our DFT code, 3 runs (60 to 188 atoms): 71 to 1,817 s each on 16 vCPUs (Intel Xeon).", "r²SCAN+rVV10 single point of a slab in our DFT code (188 atoms): 578 s on 60 vCPUs (AMD EPYC).", "r²SCAN+rVV10 single point of a slab in our DFT code, 2 runs (60 to 128 atoms): 262 to 274 s each on 16 vCPUs (Intel Xeon)."]}